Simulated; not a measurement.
{"subject": "GaAs with Cr on 3.12% of the Ga sites (6.9×10²⁰ cm⁻³)", "series": ["Dopants on 3.12% of the Ga sites of GaAs (6.9×10²⁰ cm⁻³)", "Cr on Ga in GaAs"], "host": {"name": "GaAs", "space_group": "F-43m", "conventional_vectors_ang": {"a": [5.668, 0.0, 0.0], "b": [0.0, 5.668, 0.0], "c": [0.0, 0.0, 5.668]}, "about": "Its lattice was relaxed beforehand in our DFT code, with r²SCAN.", "conduction_edge_at": "Γ", "valence_edge_at": "Γ"}, "cell": {"about": "One neutral dopant in a periodic cell with the undoped lattice, so the dopants form an ordered array, all of them substitutional, with no pairs, clusters or compensating defects. It doesn't show whether so much can be dissolved, or how much of it would be active in a real sample. In particular, one neutral dopant can't form a negative DX centre by taking another's electron.", "formula": "Ga31As32Cr", "nearest_dopants_apart_ang": 11.3, "vectors_ang": [[11.336, 0.0, 0.0], [0.0, 11.336, 0.0], [0.0, 0.0, 11.336]]}, "structure": {"method": "r²SCAN in VASP 6.6.1 (our patched build), on a k-mesh of 3×3×3, through Γ, with our own optimiser. PBEsol first relaxed 7 starts with no symmetry in a cell of 64 atoms: the dopant on its site, with its neighbours moved out or in, with a bond broken in either of two ways, and shaken. r²SCAN then relaxed the lowest few there, each with the symmetry that it nearly had, and the best once more with no symmetry and a bond stretched. That search was repeated in a cell of 32 atoms, where free electrons cost more, and its best form, if new, was tried too. A form with less symmetry is taken only if it's lower by about 0.03 eV. In r²SCAN, a dopant whose valence differs from the replaced atom's began with a moment, and unless one is given lost it, or was lower without it. A hybrid's own relaxation, which wasn't run, might trap a carrier that this leaves free.", "known_error": "The search can miss a lower form for a dopant with two or more spare electrons. ", "site": "Ga site, beside 4 As", "point_group": "-43m", "keeps_the_site's_symmetry": true, "dopant's_move_ang": 0.0, "bonds_ang": ["As 2.453", "As 2.453", "As 2.453", "As 2.453"], "moment_bohr_magnetons": 3.0, "the_replaced_atom's_bonds_ang": ["As 2.454", "As 2.454", "As 2.454", "As 2.454"], "atoms_near_the_dopant_ang": ["Cr 0.000 0.000 0.000", "As -1.416 1.416 -1.416", "As -1.416 -1.416 1.416", "As 1.416 1.416 1.416", "As 1.416 -1.416 -1.416", "Ga 0.005 2.835 2.835", "Ga -0.005 2.835 -2.835", "Ga -0.005 -2.835 2.835", "Ga 0.005 -2.835 -2.835", "Ga 2.835 0.005 2.835", "Ga 2.835 -0.005 -2.835", "Ga 2.835 2.835 0.005", "Ga 2.835 -2.835 -0.005", "Ga -2.835 -0.005 2.835", "Ga -2.835 0.005 -2.835", "Ga -2.835 2.835 -0.005", "Ga -2.835 -2.835 0.005"]}, "lattice_strain": {"method": "r²SCAN in VASP 6.6.1 (our patched build): the doped cell's stress, less the undoped cell's and corrected for the plane waves' cutoff and the forces left on its atoms, over the host's stiffness. This is the strain that would free the cell, to first order, averaged over the dopant's orientations. It includes the free carriers' own effect. The bands below are at the undoped lattice, and the gap's further change is the undoped host's under this strain, in r²SCAN.", "known_error": "Against measured lattices, for 17 dopants in Si, Ge, diamond, GaAs, GaSb and two oxides, the median error in the strain over the dopants' density was 0.25 Å³, or 9%, with every sign right, which passed our check. In those oxides, Nb's in SrTiO₃ was 1% too large, and Sn's in In₂O₃ 37% too small. It has no layered host.", "mean_linear_strain_percent": 0.027, "linear_strain_over_the_dopants'_density_ang3": 0.4, "gap's_further_change_eV": -0.007}, "bands": {"method": "Each method is a self-consistent run in VASP 6.6.1 (our patched build) on the structure above, with a Gaussian smearing of 0.08 eV and no spin–orbit coupling. Our own script unfolds its orbitals by projecting them on the host's Bloch states. A doped cell's band edge is where most of the weight of the host's edge state has gone, so the dopant's own states may lie in the gap beyond it. Where the dopant splits degenerate states, an edge or valley is the mean of those that fold onto one k-point of the cell. Changes are from the same cell with no dopant, and an edge's own shift is against the mean potential at the cores of the host's atoms beyond the dopant's neighbours. A share on an atom is that of the weight within all the atoms' spheres. Carriers count as free where over half of their orbital (or 35%, if that gives a whole number of them) lies on the host's few states nearest the edge, or nearly all on its nearest dozen, and the edge itself holds some. Two filled orbitals that share one such state evenly count as one. The plane waves reach 430 eV, with the PAW files As_GW, Cr_sv_GW and Ga_d_GW. The structure and its strain were calculated with Cr_pv. The array folds host states near the conduction edge onto each other, and the dopant's self-consistent potential mixes them. The scattering potential is the root-mean-square matrix element between those that first become nearly level, about 0.42 eV from the edge and 0.96 Å⁻¹ apart, times the cell's volume. Where a second band is nearly level at the same wavevector, the mean includes the element with it too, which may be zero by symmetry. In the Born approximation the rate of scattering between them goes as its square. It isn't a mobility, and says nothing of scattering between other states. It's left out where the dopant mixes them strongly with further levels. Levels are from the doped cell's valence edge, and their ranges are over the k-points that were run. The dopant's own are the states with over a quarter of their weight on it, within the energies that were looked at. For these levels, an edge that isn't well defined is taken as the undoped cell's, aligned by the potential at the cores, or, in a cell with no free carriers or partly filled band, as its lowest empty level, if that is higher.", "known_error": "Which of a dopant's carriers are bound, and its own levels, weren't checked against measurements, and one dopant in a cell can't be a mixture of charge states. Mo on 6.25% of In₂O₃'s In sites has no free electrons here in HSE06, though measured Mo-doped films have 2 to 5×10²⁰ cm⁻³. In our tests on F in ZnO and Al in Si, a cutoff of 620 eV with finer grids moved the meta-GGAs' change of gap, Fermi level and mass by at most 1%. For Al in 54 atoms of Si, a finer k-mesh moved HSE06's by 3%, 1% and under 1%. The array's shape matters. For 147 dopants in two shapes of cell, scaled to one concentration, r²SCAN's change of gap differed by a median of 0.012 eV (28% of it), and for one in ten by over 0.04 eV, or more than its own size. ", "r²SCAN, a meta-GGA": {"k_mesh": "6×6×6, shifted off Γ", "spin": "It was started with a moment, and the array's moments are all parallel. An edge's level is the two spins' mean.", "outcome": "It gives no free carriers to the host's bands. The Fermi level lies in a partly filled band of the dopant's own making.", "moment_bohr_magnetons": {"cell": 3.0, "in_the_dopant's_sphere": 3.0, "in_its_neighbours'": -0.33}, "conduction_edge": {"shift_eV": 0.064, "weight_kept_percent": 92, "on_the_dopant_percent": 0.1, "minority_spin_over_majority_eV": 0.002}, "valence_edge": {"note": "It isn't well defined, since the dopant spreads its weight over levels that lie well apart.", "split_in_the_majority_spin_between": [{"shift_eV": -0.27, "weight_percent": 61}, {"shift_eV": 0.667, "weight_percent": 37}]}, "next_valleys": [{"band": "conduction", "at": "L", "from_the_edge_when_undoped_eV": 0.409, "change_eV": 0.005}], "conduction_band_at_the_level_that_one_electron_for_each_dopant_would_reach": {"slope_over_the_undoped_band's": 0.94, "at_each_pair_of_k_points": [0.98, 0.96, 0.93, 0.93], "with_only_the_seven_nearest_put_down_to_the_array": 0.93, "with_the_array's_own_slowing": 0.91, "weight_kept_percent": 90, "on_the_dopant_percent": 2.8, "mostly_in_its_shell": "d", "on_the_replaced_atom_when_undoped_percent": 1.9}, "impurity_bands_in_the_gap": [{"spin": "majority", "mean_eV": 0.44, "range_eV": [0.18, 0.67], "filled_percent": 33, "on_the_dopant_percent": 51, "on_its_neighbours_percent": 18, "can_hold_electrons": 3}], "dopant's_own_levels": [{"shell": "d", "lies": "in the valence band", "spin": "majority", "mean_eV": -1.09, "range_eV": [-1.52, -0.77], "filled_percent": 100, "on_the_dopant_percent": 34}, {"shell": "d", "lies": "in the gap", "spin": "majority", "mean_eV": 0.38, "range_eV": [0.18, 0.65], "filled_percent": 52, "on_the_dopant_percent": 53}, {"shell": "d", "lies": "in the gap", "spin": "majority", "mean_eV": 0.55, "range_eV": [0.48, 0.65], "filled_percent": 1, "on_the_dopant_percent": 48}, {"shell": "d", "lies": "in the conduction band", "spin": "minority", "mean_eV": 2.11, "range_eV": [1.86, 2.36], "filled_percent": 0, "on_the_dopant_percent": 37}], "energies_looked_at_eV": [-1.3, 2.6]}, "TASK, a meta-GGA made for band gaps": {"k_mesh": "6×6×6, shifted off Γ", "spin": "It was started with a moment, and the array's moments are all parallel. An edge's level is the two spins' mean.", "outcome": "It gives no free carriers to the host's bands. The Fermi level lies in a partly filled band of the dopant's own making.", "moment_bohr_magnetons": {"cell": 3.0, "in_the_dopant's_sphere": 3.25, "in_its_neighbours'": -0.46}, "conduction_edge": {"shift_eV": 0.052, "weight_kept_percent": 90, "on_the_dopant_percent": 0.0, "minority_spin_over_majority_eV": 0.002}, "valence_edge": {"note": "It isn't well defined, since the dopant spreads its weight over levels that lie well apart.", "split_in_the_majority_spin_between": [{"shift_eV": -0.306, "weight_percent": 57}, {"shift_eV": 0.669, "weight_percent": 41}]}, "next_valleys": [{"band": "conduction", "at": "L", "from_the_edge_when_undoped_eV": 0.337, "change_eV": 0.012}], "conduction_band_at_the_level_that_one_electron_for_each_dopant_would_reach": {"slope_over_the_undoped_band's": 0.98, "at_each_pair_of_k_points": [0.99, 0.98, 0.97, 0.97], "with_only_the_seven_nearest_put_down_to_the_array": 0.97, "with_the_array's_own_slowing": 0.95, "weight_kept_percent": 94, "on_the_dopant_percent": 0.9, "mostly_in_its_shell": "d", "on_the_replaced_atom_when_undoped_percent": 1.9}, "scattering_potential_for_electrons_eV_ang3": 59.0, "impurity_bands_in_the_gap": [{"spin": "majority", "mean_eV": 0.44, "range_eV": [0.18, 0.67], "filled_percent": 33, "on_the_dopant_percent": 49, "on_its_neighbours_percent": 20, "can_hold_electrons": 3}], "dopant's_own_levels": [{"shell": "d", "lies": "in the valence band", "spin": "majority", "mean_eV": -1.08, "range_eV": [-1.6, -0.77], "filled_percent": 100, "on_the_dopant_percent": 35}, {"shell": "d", "lies": "in the gap", "spin": "majority", "mean_eV": 0.37, "range_eV": [0.18, 0.65], "filled_percent": 52, "on_the_dopant_percent": 51}, {"shell": "d", "lies": "in the gap", "spin": "majority", "mean_eV": 0.55, "range_eV": [0.46, 0.65], "filled_percent": 1, "on_the_dopant_percent": 46}], "energies_looked_at_eV": [-1.1, 3.2]}, "LAK, a meta-GGA made for gaps and bonding": {"k_mesh": "6×6×6, shifted off Γ", "spin": "It was started with a moment, and the array's moments are all parallel. An edge's level is the two spins' mean.", "outcome": "It gives no free carriers to the host's bands. The Fermi level lies in a partly filled band of the dopant's own making.", "moment_bohr_magnetons": {"cell": 3.0, "in_the_dopant's_sphere": 3.02, "in_its_neighbours'": -0.36}, "conduction_edge": {"shift_eV": 0.052, "weight_kept_percent": 90, "on_the_dopant_percent": 0.0, "minority_spin_over_majority_eV": -0.001}, "valence_edge": {"note": "It isn't well defined, since the dopant spreads its weight over levels that lie well apart.", "split_in_the_majority_spin_between": [{"shift_eV": -0.247, "weight_percent": 65}, {"shift_eV": 0.76, "weight_percent": 33}]}, "next_valleys": [{"band": "conduction", "at": "L", "from_the_edge_when_undoped_eV": 0.269, "change_eV": 0.008}], "conduction_band_at_the_level_that_one_electron_for_each_dopant_would_reach": {"slope_over_the_undoped_band's": 0.92, "at_each_pair_of_k_points": [0.97, 0.94, 0.9, 0.9], "with_only_the_seven_nearest_put_down_to_the_array": 0.9, "with_the_array's_own_slowing": 0.88, "weight_kept_percent": 87, "on_the_dopant_percent": 4.6, "mostly_in_its_shell": "d", "on_the_replaced_atom_when_undoped_percent": 1.9}, "impurity_bands_in_the_gap": [{"spin": "majority", "mean_eV": 0.56, "range_eV": [0.32, 0.76], "filled_percent": 33, "on_the_dopant_percent": 54, "on_its_neighbours_percent": 18, "can_hold_electrons": 3}], "dopant's_own_levels": [{"shell": "d", "lies": "in the valence band", "spin": "majority", "mean_eV": -1.14, "range_eV": [-1.53, -0.79], "filled_percent": 100, "on_the_dopant_percent": 34}, {"shell": "d", "lies": "in the gap", "spin": "majority", "mean_eV": 0.5, "range_eV": [0.32, 0.74], "filled_percent": 52, "on_the_dopant_percent": 55}, {"shell": "d", "lies": "in the gap", "spin": "majority", "mean_eV": 0.65, "range_eV": [0.59, 0.74], "filled_percent": 1, "on_the_dopant_percent": 51}, {"shell": "d", "lies": "in the conduction band", "spin": "minority", "mean_eV": 2.3, "range_eV": [1.97, 2.54], "filled_percent": 0, "on_the_dopant_percent": 41}], "energies_looked_at_eV": [-1.2, 2.9]}, "no_result": {"HSE06": "It wasn't run in this cell."}, "agreement": "The methods agree on the number of free carriers."}, "run_times": ["PBEsol relaxation of a doped cell in VASP, 7 runs (64 atoms): 374 to 746 s each on 16 vCPUs (AMD EPYC, Intel Xeon).", "r²SCAN relaxation of a doped cell in VASP, 5 runs (32 to 64 atoms): 359 to 6,247 s each on 32 vCPUs (AMD EPYC).", "PBEsol relaxation of a doped cell in VASP, 7 runs (32 atoms): 172 to 417 s each on 8 vCPUs (AMD EPYC, Intel Xeon).", "r²SCAN relaxation of a doped cell in VASP, 2 runs (32 atoms): 751 to 1,660 s each on 16 vCPUs (AMD EPYC, Intel Xeon).", "r²SCAN stress of the doped cell in VASP (64 atoms): 3,391 s on 32 vCPUs (AMD EPYC).", "r²SCAN stress of the undoped cell in VASP (64 atoms): 769 s on 32 vCPUs (AMD EPYC).", "r²SCAN bands of the doped cell in VASP (64 atoms): 2,268 s on 32 vCPUs (Intel Xeon).", "r²SCAN bands of the undoped cell in VASP (64 atoms): 1,124 s on 32 vCPUs (AMD EPYC).", "TASK bands of the doped cell in VASP (64 atoms): 3,598 s on 32 vCPUs (Intel Xeon).", "TASK bands of the undoped cell in VASP (64 atoms): 997 s on 32 vCPUs (AMD EPYC).", "LAK bands of the doped cell in VASP (64 atoms): 1,593 s on 32 vCPUs (AMD EPYC).", "LAK bands of the undoped cell in VASP (64 atoms): 998 s on 32 vCPUs (AMD EPYC)."]}